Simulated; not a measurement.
{"formula": "Ca2Zn4GaAl3", "space_group": "P-4m2", "property": "optical response and colour of a metal", "method": {"name": "r²SCAN", "program": "dft", "known_error": "In our tests on 21 metals, its reflectance near 633 nm missed the measured one by 4 percentage points in the median, but by 19 to 28 in copper, TiN and AuAl₂, and in an earlier test by 38 in VN."}, "notes": ["The spectrum is that of independent particles, without local fields or spin–orbit coupling. The free electrons' damping isn't calculated, but taken as 0.1 eV. The transitions between bands are smeared by 0.1 eV, and their lifetimes, which would smooth peaks and dips, are left out.", "A reflectance is a flat surface's at normal incidence, and the colour is that of its mirror reflection in daylight. They and ε are means over polarisations. The film is free-standing and has that mean ε, and the sunlight is AM1.5G. The sphere is far smaller than the wavelength, and a value for a range is a mean over photon energy. The dip is the lowest clear local minimum from 390 to 750 nm, and its place is only rough.", "The lowest plasmon is taken as the first energy at which ε₁ rises through zero with an ε₂ under 2, or under 5 if that zero is sharp. The strongest peak of energy loss can lie far higher. Over 8 eV ε₁ often grazes zero, so the plasmon can be many eV wide, and another zero could have counted. Its energy hasn't been tested against measurement."], "structure": {"cell": {"a": 4.151, "c": 11.093}, "sites": [["Ca", "2g", 0, 0.5, 0.2508], ["Zn", "1a", 0, 0, 0], ["Zn", "1b", 0.5, 0.5, 0], ["Zn", "2g", 0, 0.5, 0.6396], ["Ga", "1c", 0.5, 0.5, 0.5], ["Al", "1d", 0, 0, 0.5], ["Al", "2g", 0, 0.5, 0.8648]], "relaxed_in": "r²SCAN", "starting_structure": "a calculated one from the Alexandria database"}, "values": {"unscreened_plasma_energy_of_free_electrons_eV": 6.21, "least_unscreened_plasma_energy_over_polarisations_eV": 5.92, "polarisation_of_plasmon_and_onset": "none, as they are those of the mean ε", "lowest_plasmon_eV": 13.03, "interband_onset_eV": null, "reflectance_percent": {"450 nm": 53, "550 nm": 60, "633 nm": 55, "650 nm": 54}, "permittivity_at_633_nm": {"ε1": 1.2, "ε2": 24}, "dip_in_reflectance": {"wavelength_nm": 740, "reflectance_percent": 47}, "interband_ε2": {"0.5 eV": 29, "0.75 eV": 20, "1 eV": 16, "1.25 eV": 15, "1.5 eV": 14, "2 eV": 24, "3 eV": 20, "5 eV": 4.9}, "colour_CIELAB": {"L*": 81, "a*": -3, "b*": 4, "C*": 5}, "sunlight_absorbed_by_an_opaque_piece_percent": 37, "daylight_through_a_10_nm_film_percent": 21, "width_of_hyperbolic_range_eV": 0.0, "absorption_of_a_small_sphere_in_water_um2_per_um3": {"400 to 700 nm": 13, "700 to 1350 nm": 7.4}, "mean_interband_ε2_from_800_to_2500_nm": 18}, "ground_state": {"method": "r²SCAN", "program": "dft", "energy_above_hull_meV_per_atom": 59, "magnetic_order": "none"}, "notes_on_the_results": {"notes": ["The free electrons' plasma energy is 6.21 eV (6.3 across c and 5.9 along c). The mean ε₁ first rises through zero at 1.63 eV, but with an ε₂ of 15 that is too damped to count as a plasmon. The lowest zero that is sharp, or has little loss, is the plasmon at 13.03 eV.", "Up to 8 eV, the mean ε₂ of the transitions between bands has a local peak of 24 at 2.0 eV. It is already over 1 at 0.3 eV, the lowest energy that is looked at, so no onset is given. A clear window, in which it stays under 1 just above the plasmon, is looked for only where the plasmon lies under 5 eV.", "At 633 nm, by axis, ε is −1.7 + 27i across c and 6.8 + 17i along c. Depending on the polarisation, it reflects 60% across c and 46% along c, a contrast of 14 points.", "Between 0.5 and 5 eV, a small sphere of it in water absorbs with its most prominent peak at 1.49 eV, where its cross-section for each volume is 13 μm² per μm³ and ε is −3.0 + 7.2i for the polarisation that absorbs most. By 5 eV that cross-section has risen further, to 92. The sphere's plasmon needs ε₁ near −3.5 and a small ε₂.", "From 1.92 eV to 2.88 eV, ε₁ is negative for one polarisation and positive for another, and that is the widest of several such stretches. But to count as hyperbolic it has to be larger in size than ε₂ in both, and no such range is 0.05 eV wide. Within that stretch it comes nearest at 2.10 eV, where ε is −7.2 + 26i across c and 5.2 + 20i along c."]}, "run_times": {"this_property": ["r²SCAN single point with independent-particle optics (10 atoms, 324 k-points, 162-point k-mesh for the optics, 113 bands, k·p interpolation between the k-points): 79 s on 4 vCPUs (AMD EPYC)."]}}